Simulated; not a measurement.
{"formula": "BaAl4O7", "space_group": "Pnma", "property": "point defect", "of": {"defect": "interstitial Al"}, "method": {"name": "HSE06 supercell at one k-point, with the atoms held where r²SCAN left them after a search in PBEsol, and corrected for its size", "program": "VASP 6.6.1, with our DFT code for the band gap and the permittivities, and pydefect 0.10.1 for the correction", "known_error": "This sort of defect wasn't checked systematically, but donors' levels deeper than 0.1 eV were 0.3 eV from measured ones on average, and anion vacancies' 0.5 eV."}, "notes": ["Charges from +3 to +1 were calculated, in a supercell of 96 atoms whose images lie 9.8 Å apart. There, at one mean-value k-point, away from Γ, VASP relaxed nine defect structures with PBEsol, and then, with r²SCAN, the best at each charge that the defect held. A relaxation stops, often at its first step in the second functional, once it is predicted to gain under 4 meV more in the first or 8 meV in the second, and that gain is counted. One that runs out of steps may have up to 50 meV left. The size correction (after Kumagai and Oba) uses a static permittivity of 8.6 to 16.8 by axis.", "Each charge's spin was chosen at a k-point that splits degenerate levels, and in PBEsol unless another came close there, so a higher one may be the true one. Only its likeliest places were calculated, so a lower one may have been missed. Only the nearest neighbours are listed, so longer bonds may be left out.", "The remaining notes are on the crystal's structure and ground state.", "The gap in r²SCAN is typically 20 to 30% too narrow, by our tests."], "caution": "Some of these results are doubtful; see the notes after them.", "structure": {"cell": {"a": 10.264, "b": 12.891, "c": 4.898}, "sites": [["Ba", "4c", 0.1664, 0.25, 0.2266], ["Al", "8d", 0.0922, 0.6319, 0.2937], ["Al", "8d", 0.1569, 0.0016, 0.7997], ["O", "4c", 0.3384, 0.25, 0.7082], ["O", "8d", 0.0693, 0.1162, 0.8024], ["O", "8d", 0.1097, 0.6134, 0.6454], ["O", "8d", 0.1899, 0.5312, 0.1453]], "relaxed_in": "r²SCAN", "starting_structure": "a calculated one from the Materials Project"}, "values": {"host_band_gap_eV": 6.03, "stable_charges": [3, 2, 1, 0], "further_charges_may_be_stable": true, "transition_levels": [{"charges": "+3/+2", "above_valence_band_eV": 3.8, "below_conduction_band_eV": 2.23}, {"charges": "+2/+1", "above_valence_band_eV": 4.22, "below_conduction_band_eV": 1.81}, {"charges": "+1/0", "above_valence_band_eV": 6.0, "below_conduction_band_eV": 0.04, "kind": "shallow donor"}]}, "ground_state": {"method": "r²SCAN", "program": "our DFT code", "energy_above_hull_meV_per_atom": 40, "magnetic_order": "none"}, "notes_on_the_results": {"notes": ["VASP then ran HSE06 on three of the defect's structures and on the perfect cell, with the atoms held. Those are the states that were stable in r²SCAN or might become so, and the hybrid hasn't tested any other charge. The valence-band top is the perfect cell's highest level, moved by r²SCAN's step from its k-point to the true top, and the gap of 6.0 eV is HSE06's by our DFT code.", "As the Fermi level rises through the gap, the defect's charge goes from +3 to +2, then +1, then 0. (+3/+2) lies 3.80 eV above the valence-band top and 2.23 eV below the conduction-band bottom. (+2/+1) lies 4.22 eV above the valence-band top and 1.81 eV below the conduction-band bottom. (+1/0) is shallow: no supercell had that charge, and a hydrogen-like model with a calculated band mass of 0.42 free-electron masses binds it by roughly 0.035 eV. No negative state was found to be stable in the gap.", "Counting from the valence-band top, the study from r²SCAN's energies, in the same gap, has (+3/+2) at 3.73 eV; (+2/+1) at 4.39 eV; (+1/0) shallow, about 0.035 eV from the conduction-band bottom by a hydrogen-like model.", "At a charge of +3, it has 5 O at 1.81 to 2.00 Å, and 3 O atoms have moved 0.7 to 1.0 Å towards it. At a charge of +2, with one unpaired electron and 68% of the atoms' spin on one Al and one Ba, it has 3 O at 1.77 to 1.82 Å, and one Ba atom has moved 1.1 Å away from it. At a charge of +1, it has 3 O at 1.83 to 1.97 Å, and one Ba atom has moved 1.3 Å away from it.", "No run was made at a charge of 0, so a deeper state there isn't ruled out. No run was made at a negative charge, since the search stops where PBEsol shows no level of the defect's own for more electrons, so such a state isn't ruled out. No search was made for a distortion that traps its electron on the host's atoms, and one so light is taken to stay free.", "A shallow level's depth isn't the hybrid's own, since the model takes its mass and permittivity from the study in r²SCAN. HSE06 often makes so wide a gap too narrow, by a few tenths of an eV or, in the widest, by over 2 eV, so levels may lie further from one edge or both than is given, and one just inside the true gap may be missed.", "The remaining notes are on the crystal's structure and ground state.", "The crystal's relaxation began in space group Pmc2_1 with 48 atoms in the primitive cell, and ended within 0.03 Å of the higher symmetry of space group Pnma.", "Another structure of this formula, one built by analogy with a form of SrAl₄O₇, in space group C2/c, lies 24 meV per atom below the crystal."]}, "run_times": {"this_property": ["Our DFT code, r²SCAN single point (48 atoms, 16 k-points): 42 s on 4 vCPUs (Intel Xeon).", "Our DFT code, r²SCAN single point (48 atoms, 72 k-points): 41 s on 16 vCPUs (Intel Xeon).", "Our DFT code, HSE06 single point with band energies (48 atoms, 8 k-points, bands at 1 k-point): 91 s on 32 vCPUs (AMD EPYC).", "Our DFT code, r²SCAN single point with band energies (48 atoms, 32 k-points, bands at 4 k-points): 15 s on 16 vCPUs (AMD EPYC).", "Our DFT code, r²SCAN DFPT Γ-point phonons, permittivity and Born charges with their ground state (48 atoms, 16 k-points, further k-points of its own for the field's response): 4.8 min on 16 vCPUs (Intel Xeon).", "pydefect, finite-size charge corrections, 15 runs: 2 to 3 s each on 4 vCPUs, summing to 33 s.", "Its runs, timed or not, include those on the perfect crystal, and the semilocal search for the defect's structures."]}}